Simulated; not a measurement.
{"formula": "NaCuHfS3", "space_group": "Cmcm", "property": "band gap", "method": {"name": "HSE06, without phonons or spin–orbit coupling, but for the values that name the coupling", "program": "dft", "known_error": "In our tests on nine compounds of Cu with an early transition metal, HSE06 was usually too wide, by 0.3 eV on average, and in two such oxides of Ag it was within 0.25."}, "notes": ["The change that spin–orbit coupling makes to the gap is from HSE06 made self-consistent with it.", "Coordinates of k are in the reciprocal axes of the conventional cell."], "caution": "The crystal's structure or ground state is in some doubt; see the notes after the results.", "structure": {"cell": {"a": 3.677, "b": 12.966, "c": 9.718}, "sites": [["Na", "4c", 0, 0.2509, 0.25], ["Cu", "4c", 0, 0.5324, 0.25], ["Hf", "4a", 0, 0, 0], ["S", "4c", 0, 0.9243, 0.25], ["S", "8f", 0, 0.3696, 0.5571]], "relaxed_in": "r²SCAN", "starting_structure": "a calculated one from the Open Quantum Materials Database"}, "values": {"band_gap_eV": 1.58, "gap_type": "indirect", "valence_top_at": "Γ", "conduction_bottom_at": "zone-boundary point k = (0, 1, 0)", "least_direct_gap_eV": 1.61, "least_direct_gap_at": "zone-boundary point k = (0, 1, 0)", "band_gap_with_spin_orbit_eV": 1.58, "least_direct_gap_with_spin_orbit_eV": 1.61}, "measured": ["Measured on NaHfCuS3 (Pnma): band gap 1.5 eV (powder, diffuse reflectance)."], "ground_state": {"method": "r²SCAN", "program": "dft", "energy_above_hull_meV_per_atom": 7, "band_gap_eV": 0.94, "band_gap_with_spin_orbit_eV": 0.94, "magnetic_order": "none"}, "notes_on_the_results": {"notes": ["The remaining notes are on the crystal's structure and ground state.", "The crystal lies 7 meV per atom above another structure of this formula, one built by analogy with a form of NaCuHfSe₃, in space group Pnma."]}, "run_times": {"this_property": ["HSE06 single point with band energies (12 atoms, 96 k-points, bands at 1 k-point): 20 s on 16 vCPUs (AMD EPYC).", "HSE06 single point (12 atoms, 20 k-points): 7 s on 16 vCPUs (AMD EPYC).", "HSE06+SOC single point (12 atoms, 20 k-points): 86 s on 16 vCPUs (Intel Xeon).", "Together these used 30 vCPU-minutes."]}}